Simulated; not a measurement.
{"formula": "Sc5TiNi6", "space_group": "Immm", "property": "plasma frequency and Fermi velocity", "method": {"name": "r²SCAN", "program": "The DFT code and BoltzTraP2 26.3.1", "known_error": "In our tests on 28 metals, its plasma frequencies missed the measured ones by 13% in the median and were mostly too high, most of all in the magnets Fe and FeSn, at 1.7 and 2.6 times the measured."}, "notes": ["BoltzTraP2 interpolated the bands from 4063 irreducible k-points. The sums over the Fermi surface are at 300 K, without spin–orbit coupling. The plasma frequency is Drude's, unscreened. All electrons are taken to have one mean free path λ, which isn't calculated. Correlations that make electrons heavier are left out."], "structure": {"cell": {"a": 4.396, "b": 6.254, "c": 13.303}, "sites": [["Sc", "2a", 0, 0, 0], ["Sc", "4i", 0, 0, 0.3303], ["Sc", "4j", 0.5, 0, 0.1655], ["Ti", "2d", 0.5, 0, 0.5], ["Ni", "4h", 0, 0.226, 0.5], ["Ni", "8l", 0, 0.2659, 0.1548]], "relaxed_in": "r²SCAN", "starting_structure": "a calculated one from the Alexandria database"}, "values": {"plasma_frequency_eV": 4.97, "rms_fermi_velocity_1e5_m_per_s": 4.47, "resistivity_times_mean_free_path_1e-16_ohm_m2": 9.37, "lowest_plasma_frequency_eV": 4.41, "highest_plasma_frequency_eV": 5.35, "resistivity_times_mean_free_path_along_best_axis_1e-16_ohm_m2": 8.15, "resistivity_times_mean_free_path_along_worst_axis_1e-16_ohm_m2": 11.7}, "ground_state": {"method": "r²SCAN", "program": "dft", "energy_above_hull_meV_per_atom": 18, "magnetic_order": "none"}, "notes_on_the_results": {"notes": ["The plasma frequency is 5.35 eV along a, 5.10 along b and 4.41 along c, with a root mean square of 4.97. On their own k-mesh, these sums have 0.72 states per eV and atom at the Fermi level.", "The resistivity times λ is 8.15 × 10⁻¹⁶ Ω m² along a, 8.92 along b and 11.7 along c, with a harmonic mean of 9.37."]}, "run_times": {"this_property": ["r²SCAN single point with band energies, 14 runs (12 atoms, 243 k-points): from 10 s (bands at 77 k-points) to 34 s (bands at 812 k-points) on 16 vCPUs (AMD EPYC), summing to 5.6 min.", "BoltzTraP2, band interpolation and Boltzmann transport, 4 runs (12 atoms): from 5 s (7 bands, 77 irreducible k-points) to 13 s (8 bands, 1,331 irreducible k-points) on 4 vCPUs (AMD EPYC), summing to 30 s.", "BoltzTraP2, band interpolation and Boltzmann transport (12 atoms, 8 bands, 4,063 irreducible k-points): 67 s on 32 vCPUs (AMD EPYC).", "Together these used 2.1 vCPU-hours."]}}